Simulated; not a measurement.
{"formula": "LiSr2CuAs2", "space_group": "P-6m2", "property": "band gap", "method": {"name": "HSE06, without phonons or spin–orbit coupling, but for the values that name the coupling", "program": "dft", "known_error": "In our tests on 80 compounds of Cu or Ag, HSE06 missed the measured gap by 0.35 eV on average, and was usually too narrow."}, "values": {"band_gap_eV": 1.22, "gap_type": "direct", "valence_top_at": "Γ", "conduction_bottom_at": "Γ", "least_direct_gap_eV": 1.22, "band_gap_with_spin_orbit_eV": 1.18}, "structure": {"cell": {"a": 4.347, "c": 8.392}, "sites": [["Li", "1a", 0, 0, 0], ["Sr", "2h", "1/3", "2/3", 0.2503], ["Cu", "1f", "2/3", "1/3", 0.5], ["As", "1b", 0, 0, 0.5], ["As", "1e", "2/3", "1/3", 0]], "relaxed_in": "r²SCAN", "starting_structure": "a calculated one from the Open Quantum Materials Database"}, "ground_state": {"method": "r²SCAN", "program": "dft", "energy_above_hull_meV_per_atom": 15, "band_gap_eV": 0.86, "magnetic_order": "none"}, "notes_on_the_results": {"notes": ["The gap with spin–orbit coupling is HSE06's, less the 0.04 eV that the coupling takes from the gap in r²SCAN on this structure."]}, "run_times": {"this_property": ["HSE06 single point (6 atoms, 144 k-points): 8 s on 16 vCPUs (AMD EPYC).", "r²SCAN+SOC single point with band energies (6 atoms, 144 k-points, with a search for the band edges over many further k-points): 30 s on 16 vCPUs (Intel Xeon).", "Together these used 10 vCPU-minutes.", "Of these, the runs added for a study of the band edges with spin–orbit coupling (methods run: r²SCAN+SOC) used 8.0 vCPU-minutes.", "A calculation may also rest on runs that weren't added for it."]}}